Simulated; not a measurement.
{"formula": "Zr3Hg", "space_group": "Pm-3n", "property": "optical response and colour of a metal", "method": {"name": "r²SCAN", "program": "our DFT code", "known_error": "In our tests on 21 metals, its reflectance near 633 nm missed the measured one by 4 percentage points in the median, but by 19 to 28 in copper, TiN and AuAl₂, and in an earlier test by 38 in VN."}, "notes": ["The spectrum is that of independent particles, without local fields or spin–orbit coupling. The free electrons' damping isn't calculated, but taken as 0.1 eV. The transitions between bands are smeared by 0.1 eV, and their lifetimes, which would smooth peaks and dips, are left out.", "A reflectance is a flat surface's at normal incidence, and the colour is that of its mirror reflection in daylight. They and ε are means over polarisations. The film is free-standing and has that mean ε, and the sunlight is AM1.5G. The sphere is far smaller than the wavelength, and a value for a range is a mean over photon energy.", "The lowest plasmon is taken as the first energy at which ε₁ rises through zero with an ε₂ under 2, or under 5 if that zero is sharp. The strongest peak of energy loss can lie far higher. Over 8 eV ε₁ often grazes zero, so the plasmon can be many eV wide, and another zero could have counted. Its energy hasn't been tested against measurement."], "caution": "The crystal's structure or ground state is in some doubt; see the notes after the results.", "values": {"unscreened_plasma_energy_of_free_electrons_eV": 3.52, "lowest_plasmon_eV": 15.71, "interband_onset_eV": null, "reflectance_percent": {"450 nm": 63, "550 nm": 64, "633 nm": 70, "650 nm": 70}, "permittivity_at_633_nm": {"ε1": -14, "ε2": 22}, "interband_ε2": {"0.5 eV": 58, "0.75 eV": 87, "1 eV": 62, "1.25 eV": 44, "1.5 eV": 46, "2 eV": 21, "3 eV": 10, "5 eV": 7.3}, "plasmonic_quality_−ε1/ε2_at_633_nm": 0.65, "colour_CIELAB": {"L*": 84, "a*": 3, "b*": 2, "C*": 4}, "sunlight_absorbed_by_an_opaque_piece_percent": 33, "daylight_through_a_10_nm_film_percent": 22, "absorption_of_a_small_sphere_in_water_um2_per_um3": {"400 to 700 nm": 16, "700 to 1350 nm": 3.1}, "mean_interband_ε2_from_800_to_2500_nm": 61}, "structure": {"cell": {"a": 5.584}, "sites": [["Zr", "6c", 0.25, 0, 0.5], ["Hg", "2a", 0, 0, 0]], "relaxed_in": "r²SCAN", "starting_structure": "a measured one from the Crystallography Open Database"}, "ground_state": {"method": "r²SCAN", "program": "our DFT code", "energy_above_hull_meV_per_atom": 0, "magnetic_order": "none"}, "notes_on_the_results": {"notes": ["The mean ε₁ first rises through zero at 0.38 eV, but with an ε₂ of 65 that is too damped to count as a plasmon. The lowest zero that is sharp, or has little loss, is the plasmon at 15.71 eV.", "Up to 8 eV, the mean ε₂ of the transitions between bands has local peaks of 89 at 0.8 eV and 10 at 5.8 eV. It is already over 1 at 0.3 eV, the lowest energy that is looked at, so no onset is given. A clear window, in which it stays under 1 just above the plasmon, is looked for only where the plasmon lies under 5 eV.", "The absorption of a small sphere of it in water has no strong, clear peak between 0.5 and 5 eV, but rises to 58 μm² per μm³ by 5 eV. The sphere's plasmon needs ε₁ near −3.5 and a small ε₂.", "The remaining notes are on the crystal's structure and ground state.", "Only estimates put some other structures of this formula higher, so one may still be lower. They rest partly on a stored DFT result in VASP's r²SCAN+D4, shifted by a fit to the scale of our DFT code's r²SCAN, and partly on a structure that a learned potential relaxed, and DFT didn't."]}, "run_times": {"this_property": ["Our DFT code, r²SCAN single point with independent-particle optics (8 atoms, 500 k-points, 80 empty bands): 6.6 min on 4 vCPUs (AMD EPYC)."]}}